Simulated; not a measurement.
{"film": "amorphous In–Ga oxide (In:Ga = 1:5)", "defect": "one added H", "method": "Plane-wave PAW DFT in VASP 6.6.1, with the potentials In_d, Ga_d_GW, Zn, O and H, at 450 eV, in a periodic amorphous cell of about 72 metal atoms, made self-consistent at the one k-point (¼, ¼, ¼). Each run begins with a rough one in PBEsol, which in a charged cell gives a BRMIX warning, as it starts from neutral atoms. Every run is a single point at a structure that r²SCAN relaxed in our DFT code, in a cell that a learned potential had quenched. A defect's structure is a minimum from a search about one site. It needn't be the lowest there, nor its charge the stable one. The cell has one defect for about 100 O, and a uniform background cancels any charge. Its O are matched to the perfect film's by the least movement, which also names any vacant site, and a distance from the defect is from the nearest of that site and its H. r²SCAN and LAK are meta-GGAs, and HSE06 is a screened hybrid. A shift is a core electron's binding energy, as XPS sees it, less its element's mean in the perfect cell. An initial-state shift has no hole, and is that of the depth of r²SCAN's 1s level, for the metals too. A shift with the hole comes from the cost in total energy of taking an electron from one atom's O 1s, In 3d, Ga 2p or Zn 2p shell and out of the cell, while the valence electrons relax, without spin, and the atoms and the other core electrons are held. That cost less the 1s level's depth is set against its mean over eight O, or two atoms of that metal, drawn at random from the perfect cell, and the difference is added to the initial-state shift. A defect's cell is aligned with the perfect one on the levels of the half of the atoms that lie furthest from the defect. The atoms described are any hydroxyl's O, the nearest metal to any H on metal and, where electrons are trapped, the nearby metal or pair of metals whose spheres gain most s electrons in r²SCAN. Beside an H, those must also match the metals that hold the electrons in our DFT code. If that leaves no O or no metal, the most changed one is added, which is that within 4 Å whose 1s level the defect moves most, up or down. In, Ga and Zn count as bonded to O within 2.65, 2.35 and 2.5 Å, and to H within 2.45, 2.2 and 2.25, and H to O within 1.3.", "film's_making": "The film is modelled by 8 cubic, periodic and stoichiometric cells of 180 atoms, with no surface and no hydrogen of their own. A learned potential cooled each from a melt, at 10 K/ps from 1,900 to 700 K, at no pressure. r²SCAN relaxed the cells to zero pressure, though a cube keeps a shear stress of about 1 GPa, and aged them: it put a vacancy (neutral, and +2) or a proton at each O, or a hydride beside each metal atom, relaxed, undid that and relaxed again, and kept any form that was over 0.04 eV lower with no O–O or metal–metal bond. A wider search can still find lower ones. A sputtered or ALD film isn't made so, and its structure may differ.", "known_errors": "An initial-state shift can have the wrong sign beside a defect: in our first 450 or so defects, r²SCAN's hole added 0.4 to 1.0 eV at a hydroxyl, and took 0.3 to 1.0 eV from a metal with trapped electrons, 0.2 ± 0.1 from a hydride's metal and 0.1 ± 0.2 from an O beside a vacancy. Beside a charged defect that was alone, with no free carriers, the shifts would be roughly 0.2 eV higher for each positive charge and lower for each negative one, which can be 100% of them, and that isn't added. The few drawn atoms leave the zero of the shifts with a hole unsure by about 0.04 eV, or 8% of a shift of 0.5 eV. In five defects' cells, a cutoff of 600 eV or four k-points moved r²SCAN's shifts by at most 0.01 eV, or 2% of their mean size. Between gases, such shifts were within about 5% of those of PySCF with all electrons, though each metal had only two or three gases. No larger cell was tried, and no second code has repeated a film.", "lab_check": "Against hydroxyls' measured O 1s shifts in eight crystalline hydroxides and oxyhydroxides, r²SCAN's were 14% (0.16 eV) off on average, mostly too small, which passes our bar of 25%. LAK's and HSE06's were 12% off. In amorphous InGaZnO₄, ZnGa₂O₄ and ZnAl₂O₄, seven separations of O 1s from a metal's line, less the same in that metal's own oxide, were 92% (0.23 eV) off in r²SCAN, which misses that bar, though the sources themselves scatter by 0.1 to 0.3 eV. The shifts of metal–metal bonds in GaSe and InSe had the right sign and were 33% too small, but are too few for a test. No shift at a vacancy or a hydride was checked.", "series": "XPS shifts: added H atoms in amorphous In–Ga oxide (In:Ga = 1:5)", "cell": {"name": "cell 2, site 84", "atoms_with_no_defect": "In12 Ga60 O108", "side_Å": 12.98, "film's_density_g/cm³": 5.5}, "charge": "−1", "hydrogen_is": "a hydroxyl", "atoms_within_4_Å_of_the_defect_or_described_below,_by_their_numbers_in_this_cell,_xyz_in_Å": "H 180: 0.00 0.00 0.00; O 84: -0.20 -0.47 0.83; O 122: 0.41 0.24 -1.95; Ga 24: 1.46 -1.36 1.45; In 0: -1.37 1.67 -1.26; Ga 58: 0.76 -1.58 -1.81; O 153: 0.30 2.57 -0.62; O 178: 1.92 -1.94 -0.39; Ga 22: -1.16 -2.46 0.48; In 6: -0.91 0.77 2.59; O 173: -2.29 1.31 1.13; O 158: -0.78 -2.48 -1.35; O 135: 2.42 0.22 1.68; In 1: 2.15 2.06 0.44; O 149: -2.71 0.14 -1.40; O 83: 0.28 -2.77 1.74; O 106: 0.86 2.29 2.28; O 156: -2.78 -1.73 0.71; Ga 29: 1.88 1.14 -2.66; O 73: 0.68 -0.32 3.55; O 112: 3.31 0.37 -1.73; In 10: -3.98 -0.01 0.30", "about_this_form": ["Its H is bonded as at charge +1, and metals nearby trap the two further electrons. Except in Ga-rich films with no In, such forms nearly always lie over their site's form at +1 in HSE06, even with the Fermi level at the conduction edge."], "atoms": [{"line": "O 1s of atom 84", "is": "a hydroxyl's O", "neighbours_(and_how_many_O_each_metal_has)": "Ga at 1.98 Å (5 O), Ga at 2.24 Å (5 O), In at 2.27 Å (6 O); H at 0.973 Å", "from_the_defect_Å": 0.97, "in_the_perfect_film": "Ga at 1.97 Å (6 O), In at 2.15 Å (6 O), In at 2.17 Å (6 O), Ga at 2.22 Å (5 O)", "moved_from_there_Å": 0.19, "initial-state_shift_in_r²SCAN_eV": 0.87, "of_which_the_change_from_the_perfect_film_eV": 1.03, "shift_with_the_hole_eV": {"r²SCAN": 1.32, "LAK": 1.46, "HSE06": 1.32}}, {"line": "In 3d of atom 1", "is": "a metal with a share of the trapped electrons", "neighbours": "O at 2.19, 2.24, 2.25 and 2.55 Å; nearest metal Ga at 2.64 Å", "from_the_defect_Å": 3.01, "in_the_perfect_film": "O at 2.09, 2.10, 2.11, 2.17, 2.25 and 2.39 Å; nearest metal Ga at 2.92 Å", "moved_from_there_Å": 1.27, "s_electrons_gained_in_r²SCAN": 0.28, "initial-state_shift_in_r²SCAN_eV": 0.12, "of_which_the_change_from_the_perfect_film_eV": 0.26, "shift_with_the_hole_eV": {"r²SCAN": -0.44, "LAK": -0.41, "HSE06": -0.51}}], "other_atoms_within_4_Å": {"columns": "the atom (and its neighbours), its distance from the defect in Å, its initial-state shift in r²SCAN, and the change in that from the perfect film, in eV", "rows": ["O 122 (InGa2, was In2Ga2) 2.01 -0.09 -0.11", "Ga 24 (5 O, was 6 O) 2.47 -0.20 0.03", "In 0 (6 O) 2.50 0.03 -0.03", "Ga 58 (4 O) 2.52 -0.32 0.08", "O 153 (In2Ga) 2.66 -0.53 -0.25", "O 178 (Ga3) 2.76 -0.18 0.32", "Ga 22 (5 O) 2.76 0.02 0.06", "In 6 (6 O) 2.85 0.23 0.12", "O 173 (In3Ga) 2.87 -0.03 0.06", "O 158 (InGa2) 2.93 -0.22 0.08", "O 135 (InGa3) 2.96 -0.48 -0.12", "O 149 (In2Ga) 3.06 -0.21 -0.04", "O 83 (Ga3) 3.28 0.14 0.09", "O 106 (In2Ga2) 3.34 0.24 0.06", "O 156 (In2Ga) 3.36 -0.62 0.02", "Ga 29 (4 O) 3.45 -0.20 -0.08", "O 73 (InGa2, was InGa3) 3.63 -0.01 -0.16", "O 112 (Ga3, was InGa2) 3.76 -0.42 -0.37", "In 10 (6 O) 3.99 -0.30 0.02"]}, "initial-state_shifts_in_r²SCAN_of_the_cell's_107_O_other_than_a_hydroxyl's": {"mean_change_from_the_perfect_film_of_the_12_within_4_Å_eV": -0.04, "greatest_eV": {"here": 1.12, "at_the_same_sites_in_the_perfect_film": 1.13}, "number_over_+0.8_eV": {"here": 2, "at_the_same_sites_in_the_perfect_film": 2}}, "rough_addition_to_the_shifts_beside_the_defect_if_it_were_alone,_with_no_background_or_free_carriers,_as_a_point_charge_in_the_film's_calculated_static_permittivity_eV": -0.22, "mean_seconds_for_one_hole_on_16_vCPUs,_with_the_last_two_starting_from_r²SCAN's_orbitals": {"the start in PBEsol": 268, "r²SCAN": 408, "LAK": 482, "HSE06": 2966}, "run_times": ["r²SCAN ground state, with core levels and field gradients, in VASP, 2 runs (180 to 181 atoms): 622 to 677 s each on 16 vCPUs (Intel Xeon).", "single points with a core hole in r²SCAN, then LAK, then HSE06, in VASP, 2 runs (181 atoms): 3,872 to 4,382 s each on 16 vCPUs (AMD EPYC, Intel Xeon).", "LAK ground state, with core levels and field gradients, in VASP (181 atoms): 1,120 s on 16 vCPUs (AMD EPYC).", "HSE06 ground state, with core levels and field gradients, in VASP (181 atoms): 4,517 s on 16 vCPUs (AMD EPYC)."]}